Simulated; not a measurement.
{"formula": "Sr2Cu2Ga", "space_group": "C2/c", "property": "orbital make-up of the electronic states", "method": {"name": "r²SCAN, with Löwdin's projections of the states", "program": "our DFT code", "known_error": "In our tests on 61 crystals, our DFT code and VASP agreed within 0.05 eV on a centre and 1 point on a share nine times in ten, but another choice of orbitals often changes a share by 10 to 60% of itself, and typically moves a centre by 0.1 eV, or by 0.3 for an early metal's d and 0.7 for a metal's p."}, "notes": ["Our DFT code projects the states on free atoms' orbitals, made orthogonal by Löwdin's method, and our own script averages over energy, so counts and shares are approximate.", "A shell's centre is the mean energy of the middle 80% of its filled states, over all its element's atoms, and its marks are the means around their 10% and 90% points. Its count includes its share of the bonds, so a formally empty shell has one too.", "Energies are from the Fermi level, and states are counted down to −12 eV, or −17 for Ga 4s and Ga 4p. A shell may have gaps between its marks, so its centre is a mean and needn't be a level. Weight in a distant band can pull a mark far out, and the centre too.", "Densities of states are of both spins, and are converged to about 5%, except beside narrow peaks and in dips. Those at the Fermi level are averaged over about 0.1 eV, so beside a steep edge they take in its tail.", "The rest of the states lies in shells that aren't named, such as most elements' outer s, or in no orbital, as between the atoms. Most metals' empty p shells aren't projected on, so their neighbours' counts and shares take in part of that weight.", "The empty d shell of Sr is projected on for the shares, and not for the counts.", "The d shell of Sr is wide enough to take in part of the neighbours' states, so its weight at the Fermi level can be too high."], "caution": "The crystal's structure or ground state is in some doubt; see the notes after the results.", "values": {"filled_shells": {"Cu 3d": {"electrons_per_atom": 9.8, "centre_eV": -2.93, "lower_mark_eV": -3.5, "upper_mark_eV": -2.4}, "Ga 4s": {"electrons_per_atom": 1.6, "centre_eV": -6.16, "lower_mark_eV": -7.6, "upper_mark_eV": -1.8}, "Ga 4p": {"electrons_per_atom": 3.3, "centre_eV": -1.92, "lower_mark_eV": -4.3, "upper_mark_eV": -0.2}}, "states_at_the_fermi_level_per_eV_per_atom": 0.56, "mean_states_per_eV_per_atom_in_ranges_from_the_fermi_level": {"−1.5 to 0 eV": 0.51, "−0.3 to 0 eV": 0.66, "0 to 0.3 eV": 0.41, "0 to 1.5 eV": 0.57}, "shares_at_the_fermi_level_percent": {"Sr 4d": 41, "Ga 4p": 34, "Cu 3d": 8, "Ga 4s": 1, "the rest": 16}, "states_at_the_fermi_level_per_eV_per_atom_of_its_element": {"Sr 4d": 0.57, "Cu 3d": 0.12, "Ga 4s": 0.024, "Ga 4p": 0.94}}, "structure": {"cell": {"a": 10.147, "b": 5.981, "c": 8.128, "beta": 101.95}, "sites": [["Sr", "8f", 0.1564, 0.1133, 0.1575], ["Cu", "8f", 0.1074, 0.3919, 0.5001], ["Ga", "4e", 0, 0.6284, 0.25]], "relaxed_in": "r²SCAN", "starting_structure": "a calculated one from the Alexandria database"}, "ground_state": {"method": "r²SCAN", "program": "our DFT code", "energy_above_hull_meV_per_atom": 54, "magnetic_order": "none"}, "notes_on_the_results": {"notes": ["Within 1.5 eV of the Fermi level the density of states, per eV and atom and averaged over about 0.1 eV, is highest (1.01) at the upper end of that range. Within 1.5 eV of the Fermi level it is lowest (0.37) at +0.20 eV.", "The remaining notes are on the crystal's structure and ground state.", "Another structure of this formula, one built by analogy with a form of Ca₂Cu₂Ga, in space group Immm, lies 9 meV per atom below the crystal."]}, "run_times": {"this_property": ["Our DFT code, r²SCAN single point with density of states, 2 runs (10 atoms, 245 k-points, 1,521-point k-mesh for the density of states): 50 to 99 s each on 16 vCPUs (Intel Xeon).", "Of these, the runs added for the analysis of the shells (methods run: r²SCAN) used 13 vCPU-minutes.", "Of these, the runs added for the analysis of the Fermi level (methods run: r²SCAN) used 26 vCPU-minutes.", "A calculation may also rest on runs that weren't added for it."]}}